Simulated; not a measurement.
{"formula": "NdRhIn5", "space_group": "P4/mmm", "property": "vacancy", "of": {"defect": "Nd vacancy", "charge": 0}, "method": {"name": "r²SCAN supercell, relaxed in a fixed cell", "program": "our DFT code", "known_error": "In 25 pure metals the vacancy's energy was 0.3 eV from the measured one on average and up to 1.1 eV off; no alloy or metallic compound was checked, and of magnetic compounds only two oxides, whose O vacancies were 0.3 and 0.9 eV too high."}, "notes": ["It is in a supercell of 56 atoms that repeats every 12.0 Å.", "The 4f electrons of Nd are held in the core, so their moments are left out, and their number can't change beside a vacancy.", "In the compound the chemical potential of Nd is at most its element's, and wherever it is lower, the vacancy costs less by as much.", "The remaining notes are on the crystal's structure and ground state.", "Nd is calculated as trivalent, with its 4f electrons held in the core, so their moment and levels are left out. Its PAW file is pslibrary's, regenerated with an added f projector that was set by agreement with VASP."], "values": {"formation_energy_with_its_atom_put_in_its_element_eV": 2.68, "the_same_with_no_atom_moved_eV": 3.05, "element_as": "double hcp Nd (space group P6_3/mmc)", "change_of_net_moment_without_4f_moments_muB": 0.0}, "structure": {"cell": {"a": 4.659, "c": 7.569}, "sites": [["Nd", "1a", 0, 0, 0], ["Rh", "1b", 0, 0, 0.5], ["In", "1c", 0.5, 0.5, 0], ["In", "4i", 0, 0.5, 0.3057]], "relaxed_in": "r²SCAN", "starting_structure": "a calculated one from the Materials Project"}, "ground_state": {"method": "r²SCAN", "program": "our DFT code", "energy_above_hull_meV_per_atom": 0, "magnetic_order_without_4f_moments": "none"}, "notes_on_the_results": {"notes": ["Relaxing moves the nearest atoms: 12 In by 0.11 Å inwards on average; 2 Rh by 0.03 Å outwards.", "A learned potential (PET-OMat) gave DFT its first guess, and found no other low minimum by pushing the atoms around this vacancy."]}, "run_times": {"this_property": ["The learned potential PET-OMat, relaxations of a supercell with a vacancy (55 atoms, 1 defect position): 30 s on 16 vCPUs (AMD EPYC).", "Our DFT code, r²SCAN relaxation in a fixed cell, 2 runs (16 k-points, 4 steps): 18 s (56 atoms) and 26 s (55 atoms) on 16 vCPUs (AMD EPYC).", "Our DFT code, r²SCAN single point, 4 runs (55 atoms): from 17 s (16 k-points) to 47 s (5×5×5 k-mesh) on 16 vCPUs (AMD EPYC), summing to 2.0 min.", "Our DFT code, r²SCAN single point, 2 runs (7 atoms): 5 s (128 k-points) and 11 s (1,000 k-points) on 4 vCPUs (AMD EPYC).", "Together these used 52 vCPU-minutes.", "Its runs, timed or not, include those on the perfect crystal, but not any shared ones behind its element's energy."]}}